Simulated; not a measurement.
{"material": "amorphous SiO₂/largely crystalline HfO₂ with an oxide layer of 75% Ga and 25% Ge", "family": "dipole layers between amorphous silica and largely crystalline hafnia", "design": {"dopant": "Ge", "codopant": "Ga", "share": 75}, "added_cations_1e14_per_cm2": {"Ga": 5.44, "Ge": 1.81}, "method": "Learned potentials made this structure. NEP89 quenched the two films, and PET-MAD relaxed them, and then, with every mass set to 25 u, melted the middle of the stack at 5000 K, held it at 3200 K for 4.5 ps, cooled it to 1400 K in 9 ps and then to 100 K, and relaxed it. r²SCAN at 500 eV (PAW, Γ point, dipole correction) then relaxed it for up to 12 steps, towards 0.12 eV/Å. Atoms tagged 0 stayed where the potentials put them, and those tagged 2 moved as one body. The undoped stacks' and crystalline oxides' values were calculated beforehand in the DFT code, with the same PAW files. A threshold shift is the vacuum step of a blank, which is the same stack with a layer of HfO₂, less this stack's.", "check_against_measurements": "This method missed its check: for six elements, differences between mean shifts were 0.32 V off, where 0.25 was allowed and predicting no change gives 0.44. That supports a large change's direction, and not its size. The other quantities are unchecked. No measured shift was compared for Ga. No measured shift was compared for Ge.", "limits": "There is no silicon channel, gate metal or fixed charge, and the layer was put at the interface by hand. The potentials have no explicit long-range electrostatics. PET-MAD's energies favour large dipoles more than r²SCAN's do, so it probably exaggerates differences between layers. The slab's free faces can set its gap. The melt's height is fixed by an assumed volume for each oxide, which the added thickness mostly repeats.", "note": "This is one small glass. Its step scatters from glass to glass by 0.6 to 1.2 V, depending on the layer, so only the mean of many is a prediction. A state's shares are as the DFT code divides it among the atoms, and another division would give other shares.", "zero_of_the_shifts": "The blank only adds HfO₂ to HfO₂, which should shift nothing, yet its vacuum step lies 0.26 ± 0.05 V from that of the stack with no layer, for an unknown cause. So the zero of these shifts is unsure by about that much, and those from the blank were mostly more negative than the measured ones.", "threshold_shift_of_all_cells_V": {"mean": 0.175, "standard_error": 0.072, "cells": 128, "mean_from_the_stack_with_no_layer": 0.44}, "r2SCAN": {"vacuum_step_hafnia_less_silica_eV": -1.624, "slab_gap_eV": 4.013, "highest_filled_state_shares": {"Si": 0.0, "O": 0.92, "Hf": 0.02, "Ge": 0.0, "Ga": 0.06}, "lowest_empty_state_shares": {"Si": 0.03, "O": 0.56, "Hf": 0.23, "Ge": 0.05, "Ga": 0.13}, "threshold_shift_V": -0.468, "largest_force_left_eV_per_angstrom": 0.118, "dopants": {"Ga": {"effective_coordination_number": 4.13, "oxygen_bond_angstrom": 1.874, "share_of_its_oxygens_on_Si": 0.21, "share_of_its_oxygens_on_Hf": 0.58}, "Ge": {"effective_coordination_number": 3.99, "oxygen_bond_angstrom": 1.744, "share_of_its_oxygens_on_Si": 0.29, "share_of_its_oxygens_on_Hf": 0.29}}, "Si_O_Si_bridges": 45, "oxygens_on_one_Si": 6, "O_O_bonds": 0}, "structure_from_the_learned_potentials": {"cell_angstrom": [10.5, 10.5, 29.0], "elements": "Si O Si Si Si O O O O Si O O Si O O O O O Si O O Si O O Si Si O Si O Si O O O O Si O O Si O Si O O O Si Si O Si Si Si O Si O O O Si O O O O O O O O Si O O O O O Si O O O Hf Hf Hf Hf Hf Hf O Hf O Hf O O O O O Hf Hf O O O O Hf O O O Hf O O O O O Hf O O O O Hf Hf Hf Hf O O O O O O O O Hf O Hf O O O Hf O O O O Hf O O O O Hf O Hf O O Hf O O Ge O O O Ga Ga Ga Ga O O Ga O O O O Ga O O Ge O", "tags": "111101100011101111100011001001100010010001111001001111000110010000110111121221211111212122211222211112121211212212112211112112211122112222221222111111111111111111111", "positions_angstrom": [[8.909, 8.434, 12.166], [8.774, 9.894, 12.802], [3.541, 7.945, 10.174], [1.059, 6.961, 9.718], [8.864, 7.868, 6.472], [9.433, 1.77, 13.796], [1.237, 5.401, 10.165], [5.533, 2.681, 6.809], [7.373, 4.471, 6.169], [2.384, 2.802, 9.024], [0.032, 6.878, 14.686], [9.102, 3.989, 10.392], [4.393, 4.461, 11.785], [10.433, 10.126, 8.7], [5.192, 7.901, 13.938], [9.23, 1.431, 9.978], [8.22, 8.521, 10.656], [3.205, 1.651, 9.807], [8.448, 7.408, 9.504], [9.747, 3.645, 5.52], [7.304, 3.575, 8.613], [9.928, 2.061, 5.9], [5.144, 3.582, 19.844], [9.986, 7.087, 9.766], [4.35, 5.27, 8.929], [6.373, 3.944, 7.319], [2.029, 7.748, 10.749], [0.784, 9.171, 7.688], [3.167, 4.187, 8.81], [1.331, 4.528, 11.573], [0.352, 3.232, 11.886], [6.188, 0.344, 5.79], [8.029, 0.079, 7.636], [1.421, 7.861, 8.373], [10.1, 2.732, 10.504], [2.064, 2.247, 7.561], [4.922, 0.519, 8.143], [5.607, 1.625, 12.303], [10.311, 8.581, 6.551], [8.949, 4.845, 6.302], [3.718, 6.763, 9.008], [0.99, 5.586, 12.73], [4.37, 5.601, 12.954], [8.406, 4.634, 9.131], [4.309, 0.476, 9.655], [1.906, 10.106, 7.004], [2.13, 1.106, 6.428], [8.247, 0.744, 13.504], [5.07, 1.144, 6.643], [5.334, 5.141, 7.66], [4.089, 7.21, 12.992], [4.435, 7.746, 11.502], [5.241, 0.752, 10.964], [7.676, 5.991, 9.637], [7.746, 10.481, 6.03], [3.649, 1.097, 5.844], [9.071, 6.394, 5.796], [5.007, 5.019, 10.39], [5.334, 3.224, 12.148], [9.815, 1.931, 7.529], [0.899, 1.515, 5.429], [4.873, 1.272, 13.704], [9.45, 4.824, 7.859], [9.256, 0.728, 8.468], [8.181, 7.773, 7.956], [7.981, 8.925, 5.59], [2.853, 3.975, 11.621], [7.196, 1.448, 12.499], [8.751, 1.072, 5.313], [0.961, 7.099, 13.28], [3.752, 9.454, 9.679], [0.898, 2.882, 9.576], [1.76, 8.904, 19.769], [7.042, 9.056, 23.258], [1.783, 7.39, 18.268], [8.792, 6.472, 22.159], [5.29, 1.221, 22.157], [3.503, 4.666, 19.673], [5.29, 6.47, 22.16], [5.592, 9.348, 16.284], [6.989, 4.568, 19.605], [0.068, 3.31, 18.078], [8.858, 2.123, 18.3], [1.742, 0.929, 20.055], [1.789, 10.351, 23.628], [8.738, 0.874, 19.995], [0.045, 5.064, 21.68], [1.643, 6.185, 19.928], [0.042, 9.059, 23.259], [1.79, 6.471, 22.164], [0.038, 10.313, 21.675], [0.108, 0.833, 18.05], [8.796, 3.599, 19.809], [3.539, 10.308, 21.673], [0.042, 3.807, 23.261], [7.042, 2.334, 21.869], [1.789, 2.657, 23.684], [1.785, 3.595, 19.865], [5.133, 7.458, 18.437], [3.446, 1.01, 18.165], [8.868, 6.168, 19.976], [8.792, 7.908, 23.686], [8.427, 4.828, 14.944], [5.29, 10.349, 23.63], [7.058, 9.913, 19.587], [0.042, 7.589, 21.869], [2.18, 6.287, 16.331], [5.217, 8.928, 19.861], [8.789, 10.35, 23.634], [3.502, 10.049, 19.544], [8.792, 1.221, 22.158], [3.542, 9.057, 23.257], [8.794, 7.32, 18.326], [1.791, 7.911, 23.687], [7.003, 8.218, 18.253], [8.115, 7.218, 12.857], [7.043, 10.307, 21.673], [3.54, 7.583, 21.872], [5.398, 1.579, 16.506], [0.017, 8.44, 17.975], [3.597, 6.04, 18.276], [3.804, 4.974, 16.34], [0.041, 2.341, 21.866], [0.023, 9.954, 19.535], [2.533, 7.53, 13.489], [7.042, 7.584, 21.87], [8.788, 5.099, 23.63], [1.738, 2.135, 18.426], [7.469, 5.529, 17.839], [7.52, 0.245, 14.871], [5.291, 2.657, 23.683], [3.537, 5.056, 21.677], [0.005, 4.735, 19.537], [5.448, 6.146, 19.986], [7.039, 5.058, 21.675], [3.54, 2.334, 21.87], [5.289, 5.098, 23.633], [3.54, 3.805, 23.26], [8.793, 2.658, 23.686], [1.788, 1.223, 22.155], [8.449, 2.722, 16.356], [5.291, 7.908, 23.684], [7.041, 3.805, 23.258], [1.791, 5.1, 23.64], [3.269, 3.592, 15.076], [6.57, 0.296, 16.291], [10.431, 5.942, 17.763], [5.156, 6.687, 16.44], [3.463, 3.526, 17.83], [5.099, 2.166, 18.429], [4.726, 2.541, 15.004], [7.327, 4.247, 16.44], [8.639, 6.555, 14.422], [0.587, 3.88, 15.353], [7.738, 7.565, 15.665], [0.566, 5.522, 15.979], [6.87, 2.981, 18.269], [5.421, 0.897, 19.857], [7.525, 0.371, 17.776], [8.821, 8.828, 19.796], [9.525, 3.185, 14.89], [5.659, 4.112, 15.729], [3.456, 8.568, 18.032], [6.019, 7.859, 15.459], [0.019, 8.086, 12.393]]}, "structure_after_r2SCAN": {"cell_angstrom": [10.5, 10.5, 29.0], "elements": "Si O Si Si Si O O O O Si O O Si O O O O O Si O O Si O O Si Si O Si O Si O O O O Si O O Si O Si O O O Si Si O Si Si Si O Si O O O Si O O O O O O O O Si O O O O O Si O O O Hf Hf Hf Hf Hf Hf O Hf O Hf O O O O O Hf Hf O O O O Hf O O O Hf O O O O O Hf O O O O Hf Hf Hf Hf O O O O O O O O Hf O Hf O O O Hf O O O O Hf O O O O Hf O Hf O O Hf O O Ge O O O Ga Ga Ga Ga O O Ga O O O O Ga O O Ge O", "tags": "111101100011101111100011001001100010010001111001001111000110010000110111121221211111212122211222211112121211212212112211112112211122112222221222111111111111111111111", "positions_angstrom": [[8.885, 8.261, 12.214], [8.735, 9.698, 12.886], [3.531, 7.934, 10.191], [1.066, 6.949, 9.722], [8.864, 7.868, 6.472], [9.395, 1.558, 13.859], [1.265, 5.404, 10.231], [5.533, 2.681, 6.809], [7.373, 4.471, 6.169], [2.384, 2.802, 9.024], [-0.026, 6.673, 14.729], [9.114, 3.99, 10.388], [4.399, 4.373, 11.774], [10.433, 10.126, 8.7], [5.151, 7.763, 13.983], [9.222, 1.424, 9.978], [8.232, 8.434, 10.698], [3.193, 1.629, 9.796], [8.452, 7.376, 9.497], [9.747, 3.645, 5.52], [7.304, 3.575, 8.613], [9.928, 2.061, 5.9], [5.038, 3.2, 19.883], [9.989, 7.026, 9.726], [4.35, 5.27, 8.929], [6.373, 3.944, 7.319], [2.01, 7.77, 10.747], [0.784, 9.171, 7.688], [3.167, 4.187, 8.81], [1.352, 4.444, 11.586], [0.344, 3.157, 11.887], [6.188, 0.344, 5.79], [8.029, 0.079, 7.636], [1.421, 7.861, 8.373], [10.096, 2.719, 10.493], [2.064, 2.247, 7.561], [4.922, 0.519, 8.143], [5.61, 1.545, 12.298], [10.311, 8.581, 6.551], [8.949, 4.845, 6.302], [3.718, 6.763, 9.008], [1.037, 5.436, 12.805], [4.333, 5.508, 12.941], [8.409, 4.627, 9.126], [4.302, 0.457, 9.646], [1.906, 10.106, 7.004], [2.13, 1.106, 6.428], [8.196, 0.557, 13.544], [5.07, 1.144, 6.643], [5.334, 5.141, 7.66], [4.044, 7.112, 13.011], [4.391, 7.7, 11.538], [5.245, 0.713, 10.941], [7.659, 5.974, 9.622], [7.746, 10.481, 6.03], [3.649, 1.097, 5.844], [9.071, 6.394, 5.796], [5.0, 4.975, 10.389], [5.365, 3.152, 12.147], [9.815, 1.931, 7.529], [0.899, 1.515, 5.429], [4.836, 1.151, 13.66], [9.45, 4.824, 7.859], [9.256, 0.728, 8.468], [8.181, 7.773, 7.956], [7.981, 8.925, 5.59], [2.865, 3.863, 11.589], [7.188, 1.301, 12.522], [8.751, 1.072, 5.313], [0.932, 6.943, 13.35], [3.748, 9.437, 9.685], [0.897, 2.905, 9.571], [1.687, 8.525, 19.839], [6.964, 8.632, 23.314], [1.714, 7.05, 18.342], [8.714, 6.048, 22.215], [5.211, 0.797, 22.213], [3.407, 4.303, 19.709], [5.212, 6.046, 22.216], [5.553, 9.074, 16.361], [6.898, 4.189, 19.66], [-0.002, 2.963, 18.124], [8.782, 1.776, 18.346], [1.656, 0.536, 20.104], [1.71, 9.927, 23.684], [8.661, 0.493, 20.041], [-0.033, 4.64, 21.736], [1.572, 5.795, 19.98], [-0.037, 8.635, 23.315], [1.712, 6.047, 22.22], [-0.041, 9.889, 21.731], [0.026, 0.482, 18.109], [8.714, 3.225, 19.851], [3.46, 9.884, 21.729], [-0.037, 3.383, 23.317], [6.963, 1.91, 21.925], [1.71, 2.233, 23.74], [1.707, 3.207, 19.932], [5.063, 7.107, 18.511], [3.386, 0.683, 18.255], [8.789, 5.785, 20.039], [8.714, 7.484, 23.742], [8.395, 4.594, 15.001], [5.212, 9.925, 23.686], [6.983, 9.553, 19.628], [-0.037, 7.165, 21.925], [2.106, 6.026, 16.385], [5.141, 8.555, 19.929], [8.71, 9.926, 23.69], [3.426, 9.682, 19.6], [8.714, 0.797, 22.214], [3.463, 8.633, 23.313], [8.714, 6.969, 18.408], [1.712, 7.487, 23.743], [6.927, 7.876, 18.304], [8.098, 7.011, 12.857], [6.964, 9.883, 21.729], [3.462, 7.159, 21.928], [5.285, 1.292, 16.537], [-0.058, 8.101, 18.05], [3.525, 5.712, 18.338], [3.716, 4.698, 16.374], [-0.038, 1.917, 21.922], [-0.057, 9.586, 19.586], [2.496, 7.419, 13.534], [6.963, 7.16, 21.926], [8.709, 4.675, 23.686], [1.655, 1.776, 18.487], [7.383, 5.197, 17.912], [7.412, 0.055, 14.883], [5.212, 2.233, 23.739], [3.458, 4.632, 21.733], [-0.076, 4.365, 19.587], [5.373, 5.761, 20.044], [6.96, 4.634, 21.731], [3.461, 1.91, 21.926], [5.21, 4.674, 23.689], [3.461, 3.382, 23.316], [8.714, 2.234, 23.742], [1.71, 0.799, 22.211], [8.387, 2.452, 16.41], [5.213, 7.484, 23.74], [6.962, 3.381, 23.314], [1.712, 4.676, 23.696], [3.214, 3.375, 15.059], [6.495, 0.041, 16.324], [10.351, 5.607, 17.821], [5.06, 6.423, 16.472], [3.339, 3.214, 17.845], [5.014, 1.813, 18.48], [4.667, 2.31, 15.04], [7.27, 3.97, 16.48], [8.58, 6.316, 14.425], [0.544, 3.643, 15.411], [7.656, 7.27, 15.696], [0.484, 5.29, 16.011], [6.784, 2.63, 18.32], [5.355, 0.52, 19.908], [7.456, 0.047, 17.808], [8.739, 8.453, 19.866], [9.483, 2.95, 14.965], [5.6, 3.847, 15.783], [3.388, 8.232, 18.096], [5.946, 7.598, 15.512], [-0.007, 7.903, 12.436]]}, "run_times": ["melt and quench of 2 cells with the learned potential PET-MAD, 64 runs (165 atoms): 2,608 to 5,691 s each on 4 vCPUs (AMD EPYC, Intel Xeon).", "r²SCAN relaxation, 128 runs (165 atoms): 103 to 816 s each on 16 vCPUs (AMD EPYC, Intel Xeon).", "HSE06 single point, 4 runs (165 atoms): 396 to 759 s each on 16 vCPUs (AMD EPYC)."]}